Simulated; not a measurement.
{"formula": "ZrNb2Te6", "space_group": "C2/m", "property": "magnetic ground state among collinear orders", "method": {"name": "r²SCAN+rVV10", "program": "dft", "known_error": "On metals with no moment on V to Ni or in an f shell in our tests, it told rightly whether a magnet has a net moment or is an antiferromagnet in 4 of 7, gave moments to 7 of 18 that have no magnetic order, and made weak magnets' moments several times too large. Its competing phases and elements may have used any of our builds. Put on one zero, their energies agreed within 0.13 meV per atom in nine of ten, but about one magnetic run in fifty ended in another state."}, "notes": ["The moments are spins alone, and a site's is that within a sphere whose radius is about 0.4 of its atom's shortest bond.", "The values with spin–orbit coupling rest on a further run, with no atom moved and the spins started along c. All the others leave it out."], "caution": "Some of these results are doubtful; see the notes after them.", "values": {"magnetic_order": "antiferromagnetic", "kind_of_order_is_decided_in_this_method": true, "net_moment_μB_per_formula_unit": 0.0, "site_moments_μB": {"Nb": [0.39, -0.39]}, "with_spin_orbit": {"sizes_of_spin_moments_μB": {"Nb": 0.38}}, "without_it_on_the_same_k_points": {"sizes_of_spin_moments_μB": {"Nb": 0.39}}, "list_of_orders": [{"order": "the ground state's order (spins opposed in all of the Nb–Nb pairs at 3.72 Å and all at 6.65 Å)", "energy_meV_per_magnetic_atom": -11.2}, {"order": "spins opposed in all of the Nb–Nb pairs at 3.72 Å and none at 6.65 Å", "energy_meV_per_magnetic_atom": -7.8}, {"order": "parallel spins (0.1 μB on Nb)", "energy_meV_per_magnetic_atom": -1.4}, {"order": "no moments", "energy_meV_per_magnetic_atom": 0}]}, "structure": {"cell": {"a": 14.952, "b": 3.741, "c": 9.527, "beta": 108.56}, "sites": [["Zr", "2a", 0, 0, 0], ["Nb", "4i", 0.3534, 0, 0.6986], ["Te", "4i", 0.0116, 0, 0.3123], ["Te", "4i", 0.2984, 0, 0.3764], ["Te", "4i", 0.3492, 0, 0.9816]], "relaxed_in": "r²SCAN+rVV10", "starting_structure": "a calculated one, made by putting other elements into a structure from the Materials Project or the Crystallography Open Database and relaxing it with the learned potential PET-OMat"}, "ground_state": {"method": "r²SCAN+rVV10", "program": "dft", "energy_above_hull_meV_per_atom": 58}, "notes_on_the_results": {"notes": ["By their coarse meshes of k-points, the list's energies can be several meV off.", "Spins are opposed in all of the Nb–Nb pairs at 3.74 Å and in half at 4.47 Å. The spins form (110) layers 1.1 to 2.6 Å apart, two up and two down. Only some starts reach its moments, and DFT often gives such a metal moments that the real one lacks, so this one's may not be real.", "This is the lowest state found from 16 collinear starts. The list's distances and energies, per Nb, are from rougher runs with fewer k-points, on the structure relaxed from parallel spins. With the two compared states relaxed and with the full k-points, this state lies 11.7 meV per Nb below the state without moments."]}}